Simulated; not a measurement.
{"formula": "RbAg5F8", "space_group": "C2/m", "property": "electric field gradients and quadrupole couplings", "method": {"name": "r²SCAN", "program": "dft", "known_error": "In our tests on 74 crystals, none a known magnet or with a U, 83 quadrupole couplings lay typically 10% from the measured ones, but small ones can be far off, and in four salts with nearly degenerate d orbitals Fe's Mössbauer splittings were mostly 1.6 to 3 times too large."}, "notes": ["The gradients are for atoms at rest. Vzz is the tensor's principal value of largest size. A coupling is the size of eQVzz/h, for the isotope's tabulated quadrupole moment Q (Stone, IAEA, INDC(NDS)-0833, 2021). A site's number counts its element's sites in the structure's order.", "The gradients are those of the magnetic state, whose order, uneven filling of the orbitals or slight distortion can give a site a gradient or an asymmetry that the structure's symmetry forbids. Where it makes a site's atoms differ, the largest is given. An NQR line leaves out the hyperfine field of that order, which would split it.", "The remaining notes are on the crystal's structure and ground state.", "Without a U, r²SCAN can turn an insulating oxide or halide with moments into a metal.", "r²SCAN can give a metal moments that are too large, or that the real one lacks, and can choose the wrong order."], "caution": "Some of these results are doubtful; see the notes after them.", "structure": {"cell": {"a": 14.942, "b": 3.555, "c": 8.613, "beta": 110.06}, "sites": [["Rb", "2a", 0, 0, 0], ["Ag", "2d", 0, 0.5, 0.5], ["Ag", "4i", 0.1503, 0, 0.4352], ["Ag", "4i", 0.1997, 0, 0.8265], ["F", "4i", 0.0514, 0, 0.6772], ["F", "4i", 0.3033, 0, 0.3757], ["F", "4i", 0.3382, 0, 0.0152], ["F", "4i", 0.3965, 0, 0.7235]], "relaxed_in": "r²SCAN", "starting_structure": "a calculated one from the Alexandria database"}, "values": {"sites": {"Rb": {"Vzz_1e21_V_per_m2": 2.41, "asymmetry": 0.48, "Vzz_axis": "along b", "isotope": "87Rb", "quadrupole_coupling_size_MHz": 7.78, "highest_NQR_line_MHz": 4.03}, "Ag1": {"Vzz_1e21_V_per_m2": 5.02, "asymmetry": 0.35}, "Ag2": {"Vzz_1e21_V_per_m2": 4.1, "asymmetry": 0.95}, "Ag3": {"Vzz_1e21_V_per_m2": 5.49, "asymmetry": 0.18}, "F1": {"Vzz_1e21_V_per_m2": 7.25, "asymmetry": 0.75}, "F2": {"Vzz_1e21_V_per_m2": 5.92, "asymmetry": 0.84}, "F3": {"Vzz_1e21_V_per_m2": 5.51, "asymmetry": 0.44}, "F4": {"Vzz_1e21_V_per_m2": 8.09, "asymmetry": 0.68}}}, "ground_state": {"method": "r²SCAN", "program": "dft", "energy_above_hull_meV_per_atom": 59, "magnetic_order": "ferromagnetic", "kind_of_order_is_decided_in_this_method": false}, "notes_on_the_results": {"notes": ["At Ag1, Ag2, Ag3, F1, F2, F3 and F4, a coarser mesh of k-points may change the gradient by up to a quarter, or by 0.04 × 10²¹ V/m² where it is small.", "Where the asymmetry is near 1, Vzz's sign and axis say little.", "The remaining notes are on the crystal's structure and ground state.", "The magnetic order is undecided, since the lowest states are too close to rank with confidence.", "The ground state's Fermi level lies about 0.3 eV below a gap of about 1.4 eV, with 2 holes between them for every 14 atoms."]}, "run_times": {"this_property": ["r²SCAN single point with electric field gradients, 2 runs (14 atoms, spin-polarised): 63 s (450 k-points) and 2.2 min (864 k-points) on 16 vCPUs (Intel Xeon)."]}}